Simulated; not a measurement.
{"formula": "HfCo4Rh", "space_group": "F-43m", "property": "Bader charges", "method": {"name": "r²SCAN, with Bader's analysis of the density", "program": "our DFT code", "known_error": "In our tests on over 100 crystals, our DFT code's and VASP's mean charges of an element differed by 0.01 e in the median, and by about 0.3 e at most, in perchlorates, where our DFT code's match a calculation with all the electrons."}, "notes": ["A Bader charge is not an oxidation state: in a salt it's usually smaller, and in an alloy it also counts how the atoms share the space.", "Our own script averages the atoms' charges, and gives any maximum of the density on a bond between two like atoms of a non-metal or metalloid to those atoms.", "Electrons between the atoms, as in an electride, count as an atom's unless the density has a maximum there.", "The values leave out spin–orbit coupling.", "The remaining notes are on the crystal's structure and ground state.", "r²SCAN puts the magnetic metals Cr, Fe and Co too low in energy beside many of their compounds, so one that has been made can seem unstable, most of all where that element is among its competing phases.", "The magnetic orders were compared without spin–orbit coupling, which is strong on Rh, and can change which is lowest.", "r²SCAN can give a metal moments that are too large, or that the real one lacks, and can choose the wrong order."], "values": {"mean_charges_e": {"Hf": 1.67, "Co": -0.23, "Rh": -0.73}, "mean_basin_volumes_Å3": {"Hf": 12.4, "Co": 11.7, "Rh": 17.3}}, "structure": {"cell": {"a": 6.742}, "sites": [["Hf", "4a", 0, 0, 0], ["Co", "16e", 0.6253, 0.6253, 0.6253], ["Rh", "4c", 0.25, 0.25, 0.25]], "relaxed_in": "r²SCAN", "starting_structure": "a calculated one from the Alexandria database"}, "ground_state": {"method": "r²SCAN", "program": "our DFT code", "energy_above_hull_meV_per_atom": 53, "magnetic_order": "ferromagnetic"}, "run_times": {"this_property": ["Our DFT code, r²SCAN single point with Bader charges (6 atoms, 11×11×11 k-mesh, spin-polarised): 52 s on 4 vCPUs (AMD EPYC)."]}}